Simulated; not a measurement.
{"formula": "Na4Au2SbAs", "space_group": "Amm2", "property": "Mössbauer parameters", "of": {"nucleus": "121Sb"}, "method": {"name": "r²SCAN", "program": "dft", "known_error": "In our tests its isomer shifts missed 16 measured ones by 0.5 mm/s on average, and its quadrupole couplings missed 83 measured ones of various elements, three of them Sb's, by 10% in the median."}, "notes": ["The parameters are for atoms at rest. Velocities are for the γ ray of 37.13 keV. The coupling is eQVzz, for the ground level's tabulated quadrupole moment Q of −543 mb (Stone, IAEA, INDC(NDS)-0833, 2021).", "The isomer shift is against InSb, from the density at the nucleus by a straight line that is fitted to the measured shifts of 16 sites. In our tests that line put InSb itself at +0.47 mm/s, and not at zero. How well it ranks similar crystals hasn't been tested.", "Spin–orbit coupling is left out, which can move the gradients at and beside Au and Sb. In our tests it moved some heavy elements' by next to nothing, and Bi's in Bi₂Se₃ by over half.", "The remaining notes are on the crystal's structure and ground state.", "With spin–orbit coupling a gap in r²SCAN is usually too narrow, so it needn't be nearer the real one than the gap without."], "caution": "The crystal's structure or ground state is in some doubt; see the notes after the results.", "structure": {"cell": {"a": 5.787, "b": 9.046, "c": 7.357}, "sites": [["Na", "4d", 0, 0.1744, 0], ["Na", "4e", 0.5, 0.184, 0.3133], ["Au", "4c", 0.2514, 0, 0.677], ["Sb", "2a", 0, 0, 0.3714], ["As", "2b", 0.5, 0, 0.9565]], "relaxed_in": "r²SCAN", "starting_structure": "a calculated one from the Open Quantum Materials Database"}, "values": {"sites": {"Sb": {"isomer_shift_mm_per_s": 1.04, "quadrupole_coupling_mm_per_s": 5.67, "Vzz_1e21_V_per_m2": -12.9, "asymmetry": 0.37, "Vzz_axis": "along b"}}}, "ground_state": {"method": "r²SCAN", "program": "dft", "energy_above_hull_meV_per_atom": 5, "magnetic_order": "none"}, "notes_on_the_results": {"notes": ["By Löwdin's projections, Sb's valence shell holds 1.72 s and 4.40 p electrons, of which the p orbital along the axis of Vzz holds 1.60 electrons, and the two across it 1.40 each on average. These counts move charge from anions to cations, so they compare only between sites with like neighbours, and to about 0.03 electron. In our tests an imbalance of under 0.2 electron followed the gradient poorly. In a few test crystals an s electron was worth about −19 mm/s of shift, and a p electron +1.", "The remaining notes are on the crystal's structure and ground state.", "Without spin–orbit coupling, a narrow gap in r²SCAN of a compound of Sb, Te, Hg or Tl can be too wide as well as too narrow."]}, "run_times": {"this_property": ["r²SCAN single point with electric field gradients (8 atoms, 200 k-points): 33 s on 4 vCPUs (Intel Xeon).", "r²SCAN single point (8 atoms, 200 k-points): 40 s on 4 vCPUs (Intel Xeon).", "Together these used 4.9 vCPU-minutes."]}}